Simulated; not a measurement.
{"formula": "LiReO4", "space_group": "P-1", "property": "Bader charges", "method": {"name": "r²SCAN, with Bader's analysis of the density", "program": "our DFT code", "known_error": "In our tests on over 100 crystals, our DFT code's and VASP's mean charges of an element differed by 0.01 e in the median, and by about 0.3 e at most, in perchlorates, where our DFT code's match a calculation with all the electrons."}, "notes": ["Sites are numbered by element in the order of the structure's list, and are given only where an element's atoms differ by 0.05 e or more.", "A Bader charge is not an oxidation state: in a salt it's usually smaller, and in an alloy it also counts how the atoms share the space.", "Our own script averages the atoms' charges, and gives any maximum of the density on a bond between two like atoms of a non-metal or metalloid to those atoms.", "The values leave out spin–orbit coupling.", "The remaining notes are on the crystal's structure and ground state.", "The gap in r²SCAN is typically 20 to 30% too narrow, by our tests."], "structure": {"cell": {"a": 6.907, "b": 8.411, "c": 9.675, "alpha": 96.77, "beta": 106.96, "gamma": 101.44}, "sites": [["Li", "2i", 0.0345, 0.1187, 0.2858], ["Li", "2i", 0.2547, 0.6986, 0.9104], ["Li", "2i", 0.4648, 0.3091, 0.509], ["Re", "2i", 0.0243, 0.2937, 0.6219], ["Re", "2i", 0.2973, 0.4046, 0.1598], ["Re", "2i", 0.4946, 0.0074, 0.2441], ["O", "2i", 0.0181, 0.1198, 0.7011], ["O", "2i", 0.0576, 0.279, 0.147], ["O", "2i", 0.1376, 0.2767, 0.4837], ["O", "2i", 0.1606, 0.4673, 0.7541], ["O", "2i", 0.2279, 0.6916, 0.4559], ["O", "2i", 0.2513, 0.5687, 0.0766], ["O", "2i", 0.2707, 0.8728, 0.7574], ["O", "2i", 0.344, 0.9103, 0.0691], ["O", "2i", 0.3582, 0.1296, 0.3173], ["O", "2i", 0.4296, 0.297, 0.0719], ["O", "2i", 0.4457, 0.478, 0.3431], ["O", "2i", 0.4544, 0.1394, 0.6504]], "relaxed_in": "r²SCAN", "starting_structure": "a measured one from the Crystallography Open Database"}, "values": {"mean_charges_e": {"Li": 0.92, "Re": 2.96, "O": -0.97}, "charges_of_unlike_sites_e": {"O1": -0.98, "O2": -1.01, "O3": -1.01, "O4": -0.94, "O5": -0.95, "O6": -0.93, "O7": -1.0, "O8": -0.9, "O9": -1.04, "O10": -0.95, "O11": -0.99, "O12": -0.94}, "mean_basin_volumes_Å3": {"Li": 3.2, "Re": 11.7, "O": 17.4}}, "ground_state": {"method": "r²SCAN", "program": "our DFT code", "energy_above_hull_meV_per_atom": 0, "magnetic_order": "none"}, "notes_on_the_results": {"notes": ["The basins leave out 2% of the cell, where the density is under 0.001 electrons per bohr³."]}, "run_times": {"this_property": ["Our DFT code, r²SCAN single point with Bader charges (36 atoms, 90 k-points): 31 s on 16 vCPUs (AMD EPYC)."]}}